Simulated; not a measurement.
{"formula": "ZrCo4Sn6", "space_group": "I-42m", "property": "orbital make-up of the electronic states", "method": {"name": "r²SCAN, with Löwdin's projections of the states", "program": "our DFT code", "known_error": "In our tests on 61 crystals, our DFT code and VASP agreed within 0.05 eV on a centre and 1 point on a share nine times in ten, but another choice of orbitals often changes a share by 10 to 60% of itself, and typically moves a centre by 0.1 eV, or by 0.3 for an early metal's d and 0.7 for a metal's p."}, "notes": ["Our DFT code projects the states on free atoms' orbitals, made orthogonal by Löwdin's method, and our own script averages over energy, so counts and shares are approximate.", "A shell's centre is the mean energy of the middle 80% of its filled states, over all its element's atoms, and its marks are the means around their 10% and 90% points. Its count includes its share of the bonds, so a formally empty shell has one too.", "Energies are from the Fermi level, and states are counted down to −12 eV, or −17 for Zr 4d, Sn 5s and Sn 5p. A shell may have gaps between its marks, so its centre is a mean and needn't be a level. Weight in a distant band can pull a mark far out, and the centre too.", "Densities of states are of both spins, and are converged to about 5%, except beside narrow peaks and in dips. Those at the Fermi level are averaged over about 0.1 eV, so beside a steep edge they take in its tail.", "The rest of the states lies in shells that aren't named, such as most elements' outer s, or in no orbital, as between the atoms. Most metals' empty p shells aren't projected on, so their neighbours' counts and shares take in part of that weight.", "These states are calculated without spin–orbit coupling, which would split Sn 5p.", "The remaining notes are on the crystal's structure and ground state.", "r²SCAN puts the magnetic metals Cr, Fe and Co too low in energy beside many of their compounds, so one that has been made can seem unstable, most of all where that element is among its competing phases. r²SCAN puts grey tin, the reference for Sn, about 0.1 eV per atom too far below white tin, the metal (against the real difference in Mehl et al., arXiv:2010.07168). So a metal's formation energy can be about 0.1 eV too high for each Sn atom, as our fit to measured intermetallics also finds, with a wide scatter. That changes its energy above the hull only where elemental Sn is a competing phase."], "caution": "The crystal's structure or ground state is in some doubt; see the notes after the results.", "structure": {"cell": {"a": 6.578, "c": 9.327}, "sites": [["Zr", "2a", 0, 0, 0], ["Co", "8i", 0.1813, 0.1813, 0.4301], ["Sn", "4c", 0, 0.5, 0], ["Sn", "8i", 0.1646, 0.1646, 0.712]], "relaxed_in": "r²SCAN", "starting_structure": "a calculated one from the Alexandria database"}, "values": {"filled_shells": {"Zr 4d": {"electrons_per_atom": 3.0, "centre_eV": -2.48, "lower_mark_eV": -6.4, "upper_mark_eV": -0.4}, "Co 3d": {"electrons_per_atom": 8.1, "centre_eV": -1.87, "lower_mark_eV": -3.5, "upper_mark_eV": -0.8}, "Sn 5s": {"electrons_per_atom": 1.4, "centre_eV": -8.03, "lower_mark_eV": -10.7, "upper_mark_eV": -3.8}, "Sn 5p": {"electrons_per_atom": 2.7, "centre_eV": -3.9, "lower_mark_eV": -8.2, "upper_mark_eV": -1.4}}, "states_at_the_fermi_level_per_eV_per_atom": 0.49, "mean_states_per_eV_per_atom_in_ranges_from_the_fermi_level": {"−1.5 to 0 eV": 0.92, "−0.3 to 0 eV": 0.56, "0 to 0.3 eV": 0.59, "0 to 1.5 eV": 0.68}, "shares_at_the_fermi_level_percent": {"Co 3d": 55, "Sn 5p": 20, "Zr 4d": 18, "Sn 5s": 3, "the rest": 4}, "states_at_the_fermi_level_per_eV_per_atom_of_its_element": {"Zr 4d": 0.96, "Co 3d": 0.75, "Sn 5s": 0.029, "Sn 5p": 0.18}}, "ground_state": {"method": "r²SCAN", "program": "our DFT code", "energy_above_hull_meV_per_atom": 131, "magnetic_order": "ferromagnetic"}, "notes_on_the_results": {"notes": ["Within 1.5 eV of the Fermi level the density of states, per eV and atom and averaged over about 0.1 eV, is highest (2.12) at −1.35 eV. It stays above half of that from −2.63 to −0.98 eV, which reaches beyond those 1.5 eV. Within 1.5 eV of the Fermi level it is lowest (0.28) at −0.65 eV.", "The remaining notes are on the crystal's structure and ground state.", "DFT often gives a metal weak moments that the real one lacks, so this one's may not be real."]}, "run_times": {"this_property": ["Our DFT code, r²SCAN single point with density of states (11 atoms, 8×8×8 k-mesh, 14×14×14 k-mesh for the density of states, spin-polarised): 2.4 min on 16 vCPUs (AMD EPYC)."]}}